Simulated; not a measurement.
{"formula": "Sr2LaNbN4", "space_group": "Pmn2_1", "property": "piezoelectric response", "method": {"name": "r²SCAN, from the Berry phases and stresses of strained cells, the Born charges and the vibrations at Γ, at 0 K", "program": "dft", "known_error": "In our tests of r²SCAN on three crystals like wurtzite, d₃₃ was 2 to 20% from the measured one, and a soft crystal's coefficients, or those whose electrons' and atoms' parts largely cancel, can be much further off."}, "notes": ["The coefficients are the independent ones of one domain, in Voigt's notation, with x along a and y in the plane of a and b. e is for a held strain, and d for a free crystal. Both change sign in the inverted crystal.", "The remaining notes are on the crystal's structure and ground state.", "The gap in r²SCAN is typically 20 to 30% too narrow, by our tests."], "caution": "Some of these results are doubtful; see the notes after them.", "values": {"largest_longitudinal_e_C_per_m2": 1.75, "largest_longitudinal_d_pC_per_N": 63.1, "largest_shear_d_pC_per_N": 72.3, "size_of_hydrostatic_d_pC_per_N": 17.5, "largest_longitudinal_g_mV_m_per_N": 218, "largest_thickness_coupling_k2_percent": 19.7, "largest_shear_thickness_coupling_k2_percent": 36.6, "largest_clamped_film_e31f_C_per_m2": 2.28, "largest_harvesting_figure_GPa": 27.1, "e_C_per_m2": {"e15": 0.32, "e24": 0.17, "e31": 0.42, "e32": 0.6, "e33": -1.75}, "d_pC_per_N": {"d15": 7.4, "d24": 3.6, "d31": 15.6, "d32": 30.0, "d33": -63.1}, "elastic_constants_GPa": {"C11": 123, "C12": 87.7, "C13": 65.5, "C22": 138, "C23": 77.6, "C33": 80.8, "C44": 47.3, "C55": 43.1, "C66": 0.9}}, "structure": {"cell": {"a": 7.767, "b": 7.113, "c": 5.64}, "sites": [["Sr", "4b", 0.2448, 0.1664, 0], ["La", "2a", 0, 0.3614, 0.494], ["Nb", "2a", 0, 0.6736, 0.9693], ["N", "2a", 0, 0.4047, 0.0546], ["N", "2a", 0, 0.6668, 0.6284], ["N", "4b", 0.2191, 0.8053, 0.0438]], "relaxed_in": "r²SCAN", "starting_structure": "a calculated one from the Alexandria database"}, "ground_state": {"method": "r²SCAN", "program": "dft", "energy_above_hull_meV_per_atom": 21, "magnetic_order": "none"}, "notes_on_the_results": {"notes": ["The longitudinal e is largest in size along c, at −1.75 C/m². Of that, +0.70 comes from the electrons with the atoms held, and −2.45 from the atoms' shifts.", "A plate's most nearly longitudinal thickness vibration has a coupling k² of up to 19.7%, with the plate's normal along c. Along it, the static permittivity with the cell held is 17.4, and the stiffness against stretching is 81 GPa. A shear thickness vibration's k² is up to 36.6%, with the normal along (x, y, z) = (0.34, 0.50, 0.80). Its motion is along (x, y, z) = (−0.46, −0.55, 0.69), with an e of 0.97 C/m² in size and a stiffness at zero field of 12.1 GPa. The static permittivity along that normal is 15.3.", "In a film that its substrate holds in the plane, the transverse coefficient e₃₁,f, which is the charge on its faces for a stretch in the plane, is up to 2.28 C/m² in size, with the film's normal along c. With that normal, e₃₁,f is +2.28 C/m² for a stretch along (x, y, z) = (0.00, 1.00, 0.00), against +1.84 for one across that. Of the +2.28, −1.15 comes from the electrons with the atoms held, and +3.43 from the atoms' shifts. The harvesting figure e₃₁,f²/ε is up to 27.1 GPa, with the normal along c, where the film's relative permittivity is 21.7.", "In size, the largest longitudinal d is 63.1 pC/N, along c. The largest voltage coefficient g of a plate with electrodes on its faces, which is d over the free crystal's permittivity, both along its normal, is 218 mV m/N, along c. The largest shear coefficient of any cut is 72.3 pC/N in size, with the field along (x, y, z) = (0.00, 0.57, 0.82), and the shear in a plane that contains the field. The hydrostatic coefficient, which is the polarisation that an equal pressure on all sides gives, is 17.5 pC/N in size. For a field along the polar axis, in whichever sense gives the larger result, the least of the three principal strain coefficients is −30.0 pC/N.", "The stiffness against its softest strain is too small, or too uncertain, to tell whether the structure is mechanically stable."]}, "run_times": {"this_property": ["r²SCAN DFPT Γ-point phonons, permittivity and Born charges with their ground state (16 atoms, 48 k-points, further k-points of its own for the field's response): 65 s on 16 vCPUs (AMD EPYC).", "r²SCAN single point with Berry-phase polarisation, 7 runs (16 atoms, 80 k-points): 25 to 33 s each on 4 vCPUs, summing to 3.4 min.", "Together these used 31 vCPU-minutes."]}}